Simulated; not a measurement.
{"material": "Rh(111) on La-ended La₂SiO₅(010) (X1 oxyorthosilicate structure)", "family": "metal films on oxides and halides", "design": {"metal": "Rh(111)", "substrate": "La2SiO5(010):La"}, "interface": "Rh(111) on La-ended La₂SiO₅(010) (X1 oxyorthosilicate structure)", "metal_structure": "fcc", "model": "A clean film on a clean face, at 0 K. It is strained to a common cell with at least six of its atoms to a layer, and never to a smaller one or a multiple of that, even where the two lattices match, so it usually meets the face at many different sites. The work of adhesion is the work to part them, or twice the metal's surface energy if that is less. The contact angle follows from it by the Young–Dupré equation.", "method": "r²SCAN+rVV10 with PAW at 450 eV, in the DFT code. The learned potential PET-MAD searched for the face's reconstruction and the film's placing, and DFT relaxed the lowest that it found, with the ceramic's lower half held and the film's outer layers rigid. There is no dipole correction. Each material's crystal and surface energy, and an insulator's band edges, were calculated once beforehand, and aren't among this design's timed runs.", "check_against_measurements": {"summary": "The work of adhesion was compared with published wetting, mostly read at second hand (Harding 1970, Ogino 1973, Li 1992, Gladkikh 2015, and others). Nearly all is of liquid drops, whose works were divided by 0.78, the median ratio of the liquids' measured tensions to the calculated surface energies. On 46 pairs, changes were 0.73 J/m² off, against 0.84 for predicting none, but changes of substrate alone were no better than predicting none, and Fe, Co and Ni on silica came out about 1 J/m² too low. So the least change is supported only for a change of metal. A single contact angle, fitted to all pairs, does better, at 0.60. Pairs that reacted in the laboratory were left out, though some are allowed here, such as Ti on MgO. The angle was not scored, and the height and the barrier are unchecked. Three pairs that were found later, on Y₂O₃ and BaTiO₃, were missed by 0.4 to 0.6 J/m², and leave those figures nearly as they are. Only 16 of the listed crystals were compared, so the rest are unchecked, as are films of Sb, Bi and compounds.", "properties": {"work of adhesion": {"bar": "missed, with an error in a change of 0.73 J/m² where at most 0.45 was allowed, and 73% of signs right where 80% were needed", "least_change_taken_as_resolved": "0.8 J/m²"}}, "failed": {"a work of adhesion's change between two substrates": "an error in a change of 0.68 J/m², against a bar of 0.45 and 0.60 for predicting no change"}}, "warnings": ["This face's ending names its highest atoms, or an ionic crystal's highest cation, which needn't make up its whole outer plane."], "work_of_adhesion_J_per_m2": 1.19, "work_to_part_J_per_m2": 1.19, "work_to_part_before_sides_relax_J_per_m2": 1.6, "work_to_part_by_PET_MAD_J_per_m2": 0.85, "given_back_as_sides_relax_J_per_m2": {"film": 0.18, "ceramic": 0.22}, "contact_angle_degrees": 124, "metal_surface_energy_J_per_m2": 2.67, "ceramic_surface_energy_mean_of_both_faces_J_per_m2": 1.41, "first_layer_above_highest_ceramic_atom_angstrom": 2.19, "first_layer_to_nearest_ceramic_atom": {"Rh–La": {"least_angstrom": 2.62, "mean_angstrom": 3.43, "film_atoms": 10, "film_atoms_near_the_least": 2, "near_means_within_angstrom": 0.35}, "Rh–O": {"least_angstrom": 2.06, "mean_angstrom": 3.0, "film_atoms": 10, "film_atoms_near_the_least": 3, "near_means_within_angstrom": 0.35}, "Rh–Si": {"least_angstrom": 4.57, "mean_angstrom": 5.46, "film_atoms": 10, "film_atoms_near_the_least": 1, "near_means_within_angstrom": 0.35}}, "in_the_top_angstrom_of_a_cell_of_the_bare_face": "2 La and 4 O", "area_angstrom2": 61.9, "film_principal_strains": [0.0053, -0.0088], "angle_as_laid_between_film_shortest_in_plane_bond_and_face_shortest_repeat_degrees": 19.3, "k_mesh": [4, 3, 1], "electron_barrier_with_HSE06_edges_eV": 2.85, "ceramic_HSE06_gap_on_its_mesh_eV": 6.28, "barrier_range_over_the_middle_atoms_eV": 0.73, "barrier_definition": "The bulk's HSE06 conduction edge, lined up on the electrostatic potential at the slab's middle atoms, less the slab's r²SCAN+rVV10 Fermi level. The range is the span of those atoms' line-ups. That span is between single sites of a thin, relaxed slab, and isn't the mean's error. In 173 test designs the innermost atoms alone moved the mean by at most about 0.25 eV.", "bulk_HSE06_and_r2SCAN_edges_seconds_on_16_CPUs": 377, "crystals": ["La₂SiO₅ is indexed in P21/c, with a = 9.288 Å, b = 7.463 Å, c = 7.031 Å, β = 108.5°, as DFT relaxed it. It started from the Materials Project's entry mp-5152, which PET-MAD relaxed first."], "structure_relaxed_by_PET_MAD": {"cell_angstrom": [[7.031, 0.0, 0.0], [2.953, 8.806, 0.0], [0.0, 0.0, 34.2]], "elements": ["La", "O", "O", "La", "O", "O", "La", "O", "O", "La", "Si", "O", "O", "O", "O", "Si", "La", "O", "O", "La", "O", "O", "La", "O", "O", "La", "Si", "O", "O", "O", "O", "Si", "La", "O", "O", "La", "O", "O", "La", "O", "O", "La", "Si", "O", "O", "O", "O", "Si", "La", "O", "O", "La", "O", "O", "La", "O", "O", "La", "Si", "O", "O", "O", "O", "Si", "Rh", "Rh", "Rh", "Rh", "Rh", "Rh", "Rh", "Rh", "Rh", "Rh", "Rh", "Rh", "Rh", "Rh", "Rh", "Rh", "Rh", "Rh", "Rh", "Rh", "Rh", "Rh", "Rh", "Rh", "Rh", "Rh", "Rh", "Rh", "Rh", "Rh", "Rh", "Rh", "Rh", "Rh", "Rh", "Rh", "Rh", "Rh", "Rh", "Rh"], "positions_angstrom": [[3.377, 4.667, 19.732], [5.625, 5.668, 19.93], [1.381, 3.256, 19.849], [5.378, 7.962, 19.585], [4.192, 0.616, 18.743], [3.082, 7.162, 19.895], [8.892, 7.697, 18.002], [4.629, 3.275, 18.09], [2.071, 5.354, 17.901], [6.963, 4.298, 18.436], [4.454, 1.725, 17.608], [6.689, 6.827, 17.572], [4.295, 7.817, 17.296], [5.788, 1.207, 16.799], [3.258, 1.786, 16.468], [5.508, 7.029, 16.457], [3.014, 4.225, 16.069], [7.787, 3.371, 16.132], [5.109, 5.536, 15.951], [1.002, 0.98, 15.757], [9.279, 7.964, 15.116], [5.858, 7.987, 15.202], [4.508, 0.96, 14.377], [1.842, 5.438, 14.247], [4.332, 3.348, 14.214], [6.545, 4.317, 14.324], [9.069, 7.012, 13.836], [6.712, 1.803, 13.779], [2.145, 1.174, 13.525], [7.818, 7.582, 12.951], [3.273, 6.981, 12.757], [0.895, 1.774, 12.667], [3.38, 4.519, 12.341], [5.646, 5.406, 12.32], [8.11, 3.354, 12.268], [5.482, 7.832, 12.122], [4.041, 0.889, 11.376], [0.614, 0.857, 11.379], [9.002, 7.651, 10.564], [4.752, 3.325, 10.448], [2.148, 5.282, 10.501], [6.888, 4.609, 10.467], [4.402, 1.766, 10.079], [6.78, 7.083, 9.864], [4.339, 7.59, 10.015], [5.58, 0.983, 9.232], [3.207, 1.915, 8.947], [5.432, 7.104, 8.93], [3.194, 4.381, 8.369], [7.787, 3.578, 8.479], [5.388, 5.584, 8.367], [0.941, 1.282, 8.968], [2.572, 6.842, 8.183], [5.32, 8.224, 7.728], [4.588, 0.858, 6.802], [2.102, 5.086, 6.354], [4.977, 3.192, 6.811], [6.723, 4.484, 6.644], [2.289, 6.706, 6.583], [7.289, 0.803, 6.786], [2.617, 0.568, 5.5], [7.977, 7.459, 6.141], [3.69, 7.233, 5.8], [4.414, 8.622, 6.276], [1.47, 2.608, 21.772], [3.484, 4.319, 22.351], [2.956, 7.052, 21.982], [6.014, 3.45, 22.209], [5.52, 6.064, 22.047], [2.013, 0.022, 22.252], [8.012, 5.246, 22.204], [7.483, 7.891, 22.192], [3.986, 1.715, 22.178], [6.511, 0.858, 22.168], [1.001, 1.156, 24.339], [2.992, 2.853, 24.376], [2.476, 5.559, 24.361], [5.528, 2.004, 24.342], [5.023, 4.649, 24.385], [4.484, 7.261, 24.295], [7.538, 3.762, 24.331], [6.992, 6.412, 24.331], [3.533, 0.24, 24.369], [9.023, 8.158, 24.327], [0.526, -0.345, 26.513], [2.523, 1.417, 26.513], [2.002, 4.058, 26.513], [5.04, 0.536, 26.513], [4.52, 3.178, 26.513], [3.999, 5.82, 26.513], [7.037, 2.297, 26.513], [6.516, 4.939, 26.513], [5.996, 7.581, 26.513], [8.513, 6.7, 26.513], [1.51, 2.591, 28.7], [3.507, 4.352, 28.7], [2.986, 6.994, 28.7], [6.024, 3.471, 28.7], [5.504, 6.113, 28.7], [2.031, -0.051, 28.7], [8.021, 5.233, 28.7], [7.501, 7.874, 28.7], [4.028, 1.71, 28.7], [6.545, 0.83, 28.7]]}, "structure_relaxed_by_DFT": {"cell_angstrom": [[7.031, 0.0, 0.0], [2.953, 8.806, 0.0], [0.0, 0.0, 34.2]], "elements": ["La", "O", "O", "La", "O", "O", "La", "O", "O", "La", "Si", "O", "O", "O", "O", "Si", "La", "O", "O", "La", "O", "O", "La", "O", "O", "La", "Si", "O", "O", "O", "O", "Si", "La", "O", "O", "La", "O", "O", "La", "O", "O", "La", "Si", "O", "O", "O", "O", "Si", "La", "O", "O", "La", "O", "O", "La", "O", "O", "La", "Si", "O", "O", "O", "O", "Si", "Rh", "Rh", "Rh", "Rh", "Rh", "Rh", "Rh", "Rh", "Rh", "Rh", "Rh", "Rh", "Rh", "Rh", "Rh", "Rh", "Rh", "Rh", "Rh", "Rh", "Rh", "Rh", "Rh", "Rh", "Rh", "Rh", "Rh", "Rh", "Rh", "Rh", "Rh", "Rh", "Rh", "Rh", "Rh", "Rh", "Rh", "Rh", "Rh", "Rh"], "positions_angstrom": [[3.343, 4.678, 19.706], [5.624, 5.627, 19.908], [1.281, 3.365, 19.919], [5.371, 7.904, 19.533], [4.192, 0.582, 18.725], [3.082, 7.153, 19.845], [8.881, 7.67, 17.93], [4.59, 3.256, 18.076], [2.049, 5.334, 17.856], [6.927, 4.301, 18.339], [4.453, 1.697, 17.597], [6.68, 6.803, 17.527], [4.29, 7.8, 17.246], [5.806, 1.207, 16.803], [3.263, 1.739, 16.446], [5.499, 7.005, 16.406], [3.025, 4.177, 16.058], [7.792, 3.339, 16.117], [5.116, 5.488, 15.957], [0.999, 0.96, 15.734], [9.237, 7.954, 15.135], [5.836, 7.941, 15.133], [4.512, 0.949, 14.358], [1.834, 5.422, 14.256], [4.332, 3.339, 14.189], [6.552, 4.302, 14.296], [9.06, 6.998, 13.844], [6.71, 1.799, 13.776], [2.145, 1.169, 13.521], [7.821, 7.572, 12.94], [3.28, 6.977, 12.78], [0.895, 1.774, 12.667], [3.38, 4.519, 12.341], [5.646, 5.406, 12.32], [8.11, 3.354, 12.268], [5.482, 7.832, 12.122], [4.041, 0.889, 11.376], [0.614, 0.857, 11.379], [9.002, 7.651, 10.564], [4.752, 3.325, 10.448], [2.148, 5.282, 10.501], [6.888, 4.609, 10.467], [4.402, 1.766, 10.079], [6.78, 7.083, 9.864], [4.339, 7.59, 10.015], [5.58, 0.983, 9.232], [3.207, 1.915, 8.947], [5.432, 7.104, 8.93], [3.194, 4.381, 8.369], [7.787, 3.578, 8.479], [5.388, 5.584, 8.367], [0.941, 1.282, 8.968], [2.572, 6.842, 8.183], [5.32, 8.224, 7.728], [4.588, 0.858, 6.802], [2.102, 5.086, 6.354], [4.977, 3.192, 6.811], [6.723, 4.484, 6.644], [2.289, 6.706, 6.583], [7.289, 0.803, 6.786], [2.617, 0.568, 5.5], [7.977, 7.459, 6.141], [3.69, 7.233, 5.8], [4.414, 8.622, 6.276], [1.486, 2.635, 21.836], [3.501, 4.334, 22.295], [2.972, 7.065, 21.966], [6.015, 3.459, 22.174], [5.527, 6.077, 22.031], [2.025, 0.027, 22.193], [8.006, 5.26, 22.175], [7.502, 7.902, 22.154], [4.011, 1.718, 22.143], [6.513, 0.866, 22.156], [1.014, 1.168, 24.304], [2.994, 2.876, 24.337], [2.489, 5.571, 24.324], [5.527, 2.023, 24.322], [5.029, 4.662, 24.35], [4.494, 7.286, 24.256], [7.539, 3.778, 24.312], [7.004, 6.426, 24.298], [3.536, 0.251, 24.334], [9.025, 8.179, 24.302], [0.535, -0.333, 26.468], [2.532, 1.428, 26.468], [2.011, 4.07, 26.468], [5.049, 0.548, 26.468], [4.528, 3.189, 26.468], [4.008, 5.831, 26.468], [7.046, 2.309, 26.468], [6.525, 4.951, 26.468], [6.005, 7.592, 26.468], [8.522, 6.712, 26.468], [1.519, 2.602, 28.655], [3.516, 4.364, 28.655], [2.995, 7.005, 28.655], [6.033, 3.483, 28.655], [5.512, 6.125, 28.655], [2.039, -0.039, 28.655], [8.03, 5.244, 28.655], [7.509, 7.886, 28.655], [4.036, 1.722, 28.655], [6.553, 0.841, 28.655]]}, "run_times": ["search of a film's placings with PET-MAD (104 atoms): 93 s on 16 vCPUs (AMD EPYC).", "r²SCAN+rVV10 relaxation of a slab, 5 runs (40 to 104 atoms): 77 to 473 s each on 16 vCPUs (AMD EPYC).", "r²SCAN+rVV10 levels of a slab (104 atoms): 115 s on 16 vCPUs (AMD EPYC)."]}